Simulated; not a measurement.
{"formula": "In4Se3", "space_group": "Pnnm", "property": "sound speeds, the Debye temperature, and rough estimates of the thermal conductivity", "method": {"name": "Christoffel's equation for sound, starting from the crystal as relaxed in BLYP", "program": "dft", "run_in": "BLYP", "by_quantity": ["Debye temperature, longitudinal speed of sound, transverse speed of sound: BLYP, from the elastic constants"], "in_general": "The elastic constants, from strained cells in the ground state's own method, give the speeds and the Debye temperature. Cahill's model gives the conductivity of a glass, and Slack's formula a rough one for the crystal, with no scattering calculated and the anharmonicity guessed from Poisson's ratio. In our test on 51 measured crystals, with r²SCAN's elastic constants, Slack's was typically off by a factor of 2.6, either way. The ground state's own program gives the stresses. Our own scripts fit the elastic constants to them, and apply the published formulas."}, "structure": {"cell": {"a": 13.039, "b": 17.144, "c": 4.245}, "sites": [["In", "4g", 0.0409, 0.1998, 0], ["In", "4g", 0.1243, 0.4272, 0], ["In", "4g", 0.1489, 0.0536, 0], ["In", "4g", 0.1528, 0.7128, 0], ["Se", "4g", 0.3496, 0.4551, 0], ["Se", "4g", 0.3504, 0.109, 0], ["Se", "4g", 0.3482, 0.7763, 0]], "relaxed_in": "BLYP", "starting_structure": "a calculated one from the Materials Project"}, "values": {"longitudinal_sound_speed_of_a_polycrystal_in_km/s": 2.08, "shear_sound_speed_of_a_polycrystal_in_km/s": 1.26, "Debye_mean_of_the_sound_speeds_in_km/s": 1.34, "highest_sound_speed_in_any_direction_in_km/s": 2.95, "lowest_sound_speed_in_any_direction_in_km/s": 0.97, "acoustic_impedance_of_a_polycrystal_in_MRayl": 10.2, "Debye_temperature_from_the_elastic_constants_in_K": 123, "least_lattice_thermal_conductivity_at_300_K_by_Cahill's_model_in_W/(m_K)": 0.24, "lattice_thermal_conductivity_at_300_K_by_Slack's_formula_in_W/(m_K)": 0.4}, "notes_on_the_results": {"notes": ["Sound, from the elastic constants by the DFT code's BLYP: in a polycrystal 2.08 km/s lengthwise and 1.26 in shear, from a bulk modulus of 10.8 GPa, a shear modulus of 7.8 GPa and a density of 4.87 g/cm³. Its acoustic impedance is 10.2 MRayl.", "The three waves' speeds in km/s are 2.55, 1.31 and 1.23 along a; 1.40, 1.31 and 1.09 along b; 2.95, 1.23 and 1.09 along c. Over all directions they range from 0.97 to 2.95.", "Debye temperature: 123 K, from a mean speed of 1.34 km/s, which is over the single crystal's directions and weights the slowest waves most.", "Cahill's model gives 0.24 W/(m K) at 300 K for the conductivity that its lattice would have as a glass, which is roughly the least that it could have.", "Slack's formula gives 0.41 W/(m K) at 300 K, for 28 atoms in the primitive cell and a Grüneisen parameter of 1.32, which is only guessed from Poisson's ratio, 0.21. No scattering of phonons was calculated."]}, "run_times": {"this_calculation": ["BLYP relaxation in a fixed cell for the elastic constants, 7 runs (28 atoms, 280 k-points): from 2.5 min (3 steps) to 13 min (8 steps) on 16 vCPUs (AMD EPYC), summing to 61 min.", "BLYP single point for the elastic constants (28 atoms, 280 k-points): 55 s on 16 vCPUs (AMD EPYC).", "Together these used 17 vCPU-hours."]}}